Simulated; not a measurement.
{"formula": "Li2RhCl6", "space_group": "P2_1/c", "property": "refractive index and optical absorption", "method": {"name": "r²SCAN by independent particles, moved to HSE06's gap, without excitons, local fields, phonons or spin–orbit coupling", "program": "dft", "known_error": "We have no test on magnets, and in our tests on 54 other crystals with direct gaps over 1.2 eV, it missed the refractive index measured below the gap by 3% on average."}, "notes": ["The onsets share the error of HSE06's gap. In our one test on a magnet of a 4d or 5d metal HSE06's gap was about 2 eV wider than the measured one, and in 44 magnetic insulators of 3d metals it missed by 0.7 eV on average.", "The remaining notes are on the crystal's structure and ground state.", "r²SCAN can choose the wrong magnetic order, or give one to a crystal that really has none."], "caution": "Some of these results are doubtful; see the notes after them.", "structure": {"cell": {"a": 6.183, "b": 6.636, "c": 11.254, "beta": 122.32}, "sites": [["Li", "4e", 0.3498, 0.1383, 0.8436], ["Rh", "2a", 0, 0, 0], ["Cl", "4e", 0.0946, 0.2061, 0.4299], ["Cl", "4e", 0.2423, 0.6788, 0.4301], ["Cl", "4e", 0.3676, 0.0395, 0.2242]], "relaxed_in": "r²SCAN", "starting_structure": "a calculated one from the Alexandria database"}, "values": {"refractive_index_at_long_wavelengths": 2.31, "electronic_permittivity": 5.36, "refractive_index_at_589_nm": 2.27, "refractive_index_at_589_nm_by_polarisation": {"at 24° from c": 1.91, "at 56° from a": 2.35, "along b": 2.51}, "birefringence_at_long_wavelengths": 0.213, "birefringence_at_589_nm": 0.599, "abbe_number": null, "onset_of_direct_absorption_at_1_per_μm_eV": 1.49, "onset_above_band_gap_eV": 0.0, "onset_of_direct_absorption_at_10_per_μm_eV": 1.62, "direct_absorption_at_589_nm_per_μm": 11, "efficiency_of_an_ideal_solar_cell_0.5_μm_thick_by_direct_absorption_percent": 32.0}, "ground_state": {"method": "r²SCAN", "program": "dft", "energy_above_hull_meV_per_atom": 50, "magnetic_order": "antiferromagnetic", "kind_of_order_is_decided_in_this_method": false}, "notes_on_the_results": {"notes": ["Every transition is moved up by 1.15 eV, which makes the least direct gap 1.49 eV, as in HSE06. That is also its band gap.", "The transition across r²SCAN's least direct gap is forbidden or nearly so: its Kane energy 2|p|²/m is under 0.01 eV. The first transition at that point whose mean Kane energy is 1 eV or more lies 2.81 eV higher.", "The polarisations' onsets lie close together: their spread, from where one reaches 1 per μm to where all do, is 0.01 eV.", "Up to 8 eV, the mean ε₂, smoothed by 0.1 eV, has peaks of 6.6 at 1.7 eV, 4.3 at 2.3 eV, 4.3 at 4.6 eV and 6.3 at 6.4 eV.", "Light of 589 nm lies above the direct gap, so the index there is the real part of a complex one, which we haven't tested and which can change fast with the wavelength. The mean index doesn't rise from 656 nm to 486, where it is 1.85 and 1.44, so it has no Abbe number.", "Sunlight (AM1.5G) offers 29.5 mA/cm² above the band gap of 1.49 eV, of which a film 500 nm thick on a mirror, with no reflection at its front, absorbs 29.2. With only the radiative loss of a perfect absorber with that gap, a film's efficiency would be 32.0%. That is as uncertain as the absorption near the edge.", "The shift exceeds the gap that it corrects, so the strength of the absorption near the edge is uncertain. Where that absorption is strong, the index is uncertain too, even at long wavelengths. In a magnet one shift for all transitions is crude, and those within an ion's own shell, which colour many such crystals, are missing.", "The remaining notes are on the crystal's structure and ground state.", "The crystal's relaxation moved far from the starting structure.", "Started from a learned potential's guess instead, DFT relaxes the crystal into another form, with space group Pnnm and 20.98 Å³ per atom, which is 11 meV per atom lower, and which the energy above the hull doesn't count.", "Without a U, the gap in r²SCAN of a compound with moments on an open d shell can be several times too narrow.", "The ground state leaves out spin–orbit coupling, which is strong on Rh, and can change or remove the moments, and with them the order and any gap."]}, "run_times": {"this_property": ["HSE06 single point with band energies (36 atoms, 12 k-points, bands at 8 k-points, spin-polarised): 2.1 min on 32 vCPUs (Intel Xeon).", "r²SCAN single point with independent-particle optics (36 atoms, 48 k-points, 12-point k-mesh for the optics, 296 bands, k·p interpolation between the k-points, spin-polarised): 1.9 min on 16 vCPUs (Intel Xeon).", "r²SCAN single point with independent-particle optics (36 atoms, 48 k-points, 1 k-point for the optics, 64 empty bands, spin-polarised): 82 s on 16 vCPUs (Intel Xeon).", "Together these used 2.0 vCPU-hours."]}}